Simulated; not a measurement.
{"formula": "Ca3Co2H12", "space_group": "P-3m1", "property": "refractive index and optical absorption", "method": {"name": "r²SCAN by independent particles, moved to HSE06's gap, without excitons, local fields, phonons or spin–orbit coupling", "program": "dft"}, "notes": ["The onsets share the error of HSE06's gap. In our tests on eight compounds of Cr, Fe, Co or Ni without moments, HSE06's gap was always wider than the measured one, by 0.5 to 2.3 eV, about as much as it lay above plain r²SCAN's.", "The remaining notes are on the crystal's structure and ground state.", "The gap in r²SCAN is typically 20 to 30% too narrow, by our tests."], "caution": "Some of these results are doubtful; see the notes after them.", "values": {"refractive_index_at_long_wavelengths": 1.97, "electronic_permittivity": 3.87, "refractive_index_at_589_nm": 2.01, "refractive_index_at_589_nm_by_polarisation": {"across c": 2.0, "along c": 2.03}, "birefringence_at_long_wavelengths": 0.021, "birefringence_at_589_nm": 0.025, "abbe_number": 30, "onset_of_direct_absorption_at_1_per_μm_eV": 4.62, "onset_above_band_gap_eV": 0.36, "onset_of_direct_absorption_at_10_per_μm_eV": 5.78, "direct_absorption_at_589_nm_per_μm": 0, "efficiency_of_an_ideal_solar_cell_0.5_μm_thick_by_direct_absorption_percent": 0.0}, "structure": {"cell": {"a": 4.754, "c": 7.884}, "sites": [["Ca", "1a", 0, 0, 0], ["Ca", "2d", "1/3", "2/3", 0.361], ["Co", "2d", "1/3", "2/3", 0.7488], ["H", "6i", 0.1806, 0.8194, 0.6381], ["H", "6i", 0.4814, 0.5186, 0.8644]], "relaxed_in": "r²SCAN", "starting_structure": "a guess, made by putting other elements into another crystal's structure, and relaxing or resizing it with learned potentials"}, "ground_state": {"method": "r²SCAN", "program": "dft", "energy_above_hull_meV_per_atom": 0, "magnetic_order": "none"}, "notes_on_the_results": {"notes": ["The shift to HSE06's gap, of 1.91 eV, is probably set by d or f levels. It would then be false for the other transitions, and this spectrum far from the real one.", "Every transition is moved up by 1.91 eV, which makes the least direct gap 4.59 eV, as in HSE06. The band gap in HSE06 is 4.26 eV, and without phonons nothing is absorbed between the two.", "The transition across r²SCAN's least direct gap, at M, is weak: its Kane energy 2|p|²/m is 0.08 eV, as a mean over polarisations (0.01 across c and 0.21 along c). That is summed over the 2 transitions within about 0.03 eV of the lowest. The first transition at that point whose mean Kane energy is 1 eV or more lies 1.70 eV higher.", "The polarisations' onsets lie close together: their spread, from where one reaches 1 per μm to where all do, is 0.08 eV.", "Up to 12 eV, the mean ε₂, smoothed by 0.1 eV, has peaks of 7.7 at 6.7 eV, 4.5 at 9.3 eV and 4.8 at 10.6 eV.", "If this gap lies between the filled and the empty d levels of Co, HSE06 may overstate it, since in pyrite it sets such levels over 1 eV farther apart than GW does (Zhang and Jiang, 2021, Front. Chem. 9, 747972). The onsets would then be too high, and the index too low."], "on_the_method": {"known_error": "In our test on pyrite, in which so large a shift was set by d levels, this method put the edge of absorption over 1 eV too high."}}, "run_times": {"this_property": ["HSE06 single point with band energies (17 atoms, 75 k-points, bands at 6 k-points): 10 s on 16 vCPUs (AMD EPYC).", "r²SCAN single point with independent-particle optics (17 atoms, 144 k-points, 103 bands, k·p interpolation between the k-points): 85 s on 4 vCPUs (Intel Xeon).", "r²SCAN single point with independent-particle optics (17 atoms, 144 k-points, 1 k-point for the optics, 49 empty bands): 23 s on 4 vCPUs (Intel Xeon).", "Together these used 9.9 vCPU-minutes."]}}